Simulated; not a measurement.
{"formula": "ZrRu", "space_group": "Pm-3m", "property": "relaxed structure and ground state", "method": {"name": "optB86b-vdW", "program": "VASP 6.6.1", "in_general": "The crystal is relaxed with density functional theory in VASP, a plane-wave PAW code, using optB86b-vdW, a nonlocal van der Waals functional, with spin. DFT starts from a learned potential's guess (PET-MAD or PET-OMat) where that lies near the starting structure, and from the starting structure too where the guess goes far. A few collinear magnetic orders are tried wherever a moment survives, and the relaxation keeps the starting symmetry unless such an order lowers it. All this is at 0 K, for perfectly ordered crystals, without zero-point energy, spin–orbit coupling or a Hubbard U. VASP gives the energies, forces and stresses, and our own optimiser moves the atoms and the cell, with the stress corrected for the finite cutoff."}, "structure": {"cell": {"a": 3.249}, "sites": [["Zr", "1a", 0, 0, 0], ["Ru", "1b", 0.5, 0.5, 0.5]], "relaxed_in": "optB86b-vdW", "starting_structure": "a measured one from the Crystallography Open Database", "before_relaxation": {"space_group": "Pm-3m", "cell": {"a": 3.25}, "sites": [["Zr", "1a", 0, 0, 0], ["Ru", "1b", 0.5, 0.5, 0.5]]}}, "values": {"volume_Å3_per_atom": 17.16, "density_g_per_cm3": 9.31, "formation_energy_eV_per_atom": -0.664, "band_gap_eV": 0.0, "magnetic_order": "none"}, "measured": ["Measured at an unlisted temperature: a = 3.250 Å (Zeitschrift für Metallkunde 54, 455, 1963; COD 1539013). The relaxed volume is 0.1% smaller."], "notes_on_the_results": {"notes": ["Relaxed ZrRu: space group Pm-3m, 2 atoms in the primitive cell, 17.16 Å³ per atom, 9.31 g/cm³", "Neighbours: Zr has 8 Ru at 2.81 Å and 6 Zr at 3.25 Å. Ru has 8 Zr at 2.81 Å and 6 Ru at 3.25 Å.", "Formation energy: −0.664 eV per atom, from hcp Zr (space group P6_3/mmc) and hcp Ru (space group P6_3/mmc).", "Magnetism: no moments. No lower state came from starting with parallel spins.", "Band gap (optB86b-vdW): none, so it is a metal. Its electrons could fill whole bands, but these overlap the next by at least 1.55 eV. The density of states at the Fermi level, averaged over about 0.1 eV, is 0.28 per eV per atom."]}, "run_times": {"this_calculation": ["VASP, optB86b-vdW single point, 3 runs (2 atoms, light settings): from 17 s (1,024 k-points) to 18 s (1,024 k-points, spin-polarised) on 16 vCPUs, summing to 53 s.", "The learned potential PET-OMat, finite-difference Hessian to precondition DFT's relaxation, 2 runs (2 atoms): 7 to 8 s each on 4 vCPUs (AMD EPYC).", "VASP, optB86b-vdW relaxation, 2 runs (2 atoms, 3 steps): 47 s (1,372 k-points) and 55 s (3,456 k-points) on 16 vCPUs (AMD EPYC).", "VASP, optB86b-vdW single point with band energies (2 atoms, 1,372 k-points, bands at 140 k-points): 38 s on 16 vCPUs (AMD EPYC).", "Together these used 52 vCPU-minutes."]}}